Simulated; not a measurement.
{"formula": "SrSn2Te3", "space_group": "Immm", "property": "electronic permittivity and Born charges", "method": {"name": "HSE06 perturbation theory, with the ions held, on the structure from r²SCAN+rVV10", "program": "dft", "known_error": "In our tests of HSE06 on 19 crystals without moments, the electronic permittivity was typically 2% from the measured one, and at worst 35% too low."}, "notes": ["The indices and the reflectance, at normal incidence, hold well below the gap and above the vibrations, and the polarisability is by Clausius and Mossotti's relation. A single permittivity is a mean over directions, and the single index and the reflectance follow from the mean electronic permittivity. The principal indices are listed lowest first, and the birefringence is their spread.", "Tensors have x along a and y in the plane of a and b, and a Born tensor is that of the atom at its site's listed position, with a row for each direction of the field. An element's sites are numbered in the structure's order.", "The values leave out spin–orbit coupling.", "The remaining notes are on the crystal's structure and ground state.", "Without spin–orbit coupling, a narrow gap in r²SCAN+rVV10 of a compound of Sb, Te, Hg or Tl can be too wide as well as too narrow.", "With spin–orbit coupling a gap in r²SCAN+rVV10 is usually too narrow, so it needn't be nearer the real one than the gap without."], "caution": "Some of these results are doubtful; see the notes after them.", "values": {"electronic_permittivity": 17.9, "refractive_index": 4.23, "principal_refractive_indices": [3.747, 4.05, 4.81], "birefringence": 1.063, "reflectance_below_the_gap": 0.381, "electronic_polarisability_Å3_per_formula_unit": 41.1, "electronic_permittivity_tensor": [[16.4, 0, 0], [0, 23.1, 0], [0, 0, 14.0]], "born_charges_e": [{"site": "Sr", "mean": 2.26, "tensor": [[2.08, 0, 0], [0, 1.57, 0], [0, 0, 3.13]]}, {"site": "Sn", "mean": 5.63, "tensor": [[5.83, 0, 0], [0, 6.56, 0], [0, 0, 4.5]]}, {"site": "Te1", "mean": -3.87, "tensor": [[-5.39, 0, 0], [0, -1.73, 0], [0, 0, -4.5]]}, {"site": "Te2", "mean": -4.82, "tensor": [[-4.17, 0, 0], [0, -6.48, 0], [0, 0, -3.81]]}]}, "structure": {"cell": {"a": 4.565, "b": 6.447, "c": 13.784}, "sites": [["Sr", "2a", 0, 0, 0], ["Sn", "4i", 0, 0, 0.3347], ["Te", "2d", 0.5, 0, 0.5], ["Te", "4j", 0.5, 0, 0.1741]], "relaxed_in": "r²SCAN+rVV10", "starting_structure": "a calculated one from the Alexandria database"}, "ground_state": {"method": "r²SCAN+rVV10", "program": "dft", "energy_above_hull_meV_per_atom": 41, "magnetic_order": "none"}, "notes_on_the_results": {"notes": ["Those differ slightly, which adds to the error of any difference between the runs, and can by itself fail a check.", "The field's first k-mesh was too coarse, so HSE06's response is from a finer one.", "Where the gap without exact exchange is narrow or closed, as it is here, HSE06's electronic permittivity can be far off.", "The structure's stability wasn't tested in HSE06. In r²SCAN+rVV10 a vibration at Γ is imaginary, at 41i cm⁻¹."]}, "run_times": {"this_property": ["HSE06 single point (6 atoms, 48 k-points): 18 s on 16 vCPUs (Intel Xeon).", "HSE06 DFPT permittivity and Born charges with their ground state (6 atoms, 48 k-points): 13 min on 16 vCPUs (Intel Xeon).", "r²SCAN DFPT permittivity and Born charges with their ground state (6 atoms, 48 k-points): 3.7 min on 4 vCPUs (Intel Xeon).", "r²SCAN DFPT permittivity and Born charges with their ground state (6 atoms, 135 k-points, 1,080-point k-mesh for the density and further k-points of its own for the field's response): 3.8 min on 16 vCPUs (AMD EPYC).", "HSE06 DFPT permittivity and Born charges with their ground state (6 atoms, 243 k-points, further k-points of its own for the field's response): 5.5 min on 32 vCPUs (AMD EPYC).", "Together these used 7.8 vCPU-hours."]}}